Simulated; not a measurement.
{"formula": "SrCoSeO6", "space_group": "C2", "property": "refractive index and optical absorption", "method": {"name": "r²SCAN+U by independent particles, moved to HSE06's gap, without excitons, local fields, phonons or spin–orbit coupling", "program": "dft", "known_error": "We have no test on magnets, and in our tests on 54 other crystals with direct gaps over 1.2 eV, it missed the refractive index measured below the gap by 3% on average."}, "notes": ["In a magnet one shift for all transitions is crude, and those within an ion's own shell, which colour many such crystals, are missing.", "The onsets share the error of HSE06's gap. In our tests on 44 magnetic insulators of 3d metals, HSE06 missed the measured gap, mostly an edge of absorption, by 0.7 eV on average, and was usually too wide.", "Coordinates of k are in the reciprocal axes of the conventional cell.", "The remaining notes are on the crystal's structure and ground state.", "The crystal's structure is within 0.1 Å of space group P312.", "In our tests on oxides, the gap in r²SCAN with a U missed measured ones by 0.5 eV on average, and was about as often too wide as too narrow.", "r²SCAN+U can choose the wrong magnetic order, or give one to a crystal that really has none.", "With a U, an order of the d orbitals can distort a crystal far more than it really does."], "caution": "The crystal's structure or ground state is in some doubt; see the notes after the results.", "values": {"refractive_index_at_long_wavelengths": 2.13, "electronic_permittivity": 4.53, "refractive_index_at_589_nm": 2.25, "refractive_index_at_589_nm_by_polarisation": {"at 13° from c": 2.05, "at 13° from a": 2.32, "along b": 2.36}, "birefringence_at_long_wavelengths": 0.236, "birefringence_at_589_nm": 0.314, "abbe_number": 11, "onset_of_direct_absorption_at_1_per_μm_eV": 2.85, "onset_above_band_gap_eV": 0.03, "onset_of_direct_absorption_at_10_per_μm_eV": 3.52, "direct_absorption_at_589_nm_per_μm": 0, "efficiency_of_an_ideal_solar_cell_0.5_μm_thick_by_direct_absorption_percent": 6.2}, "structure": {"cell": {"a": 4.886, "b": 8.361, "c": 5.428, "beta": 90.7}, "sites": [["Sr", "2a", 0, 0, 0], ["Co", "2b", 0, 0.3296, 0.5], ["Se", "2b", 0, 0.6683, 0.5], ["O", "4c", 0.1179, 0.5067, 0.689], ["O", "4c", 0.1824, 0.808, 0.6902], ["O", "4c", 0.1986, 0.1918, 0.6909]], "relaxed_in": "r²SCAN+U (U = 2.3 eV on Co)", "starting_structure": "a calculated one from the Alexandria database"}, "ground_state": {"method": "r²SCAN+U", "program": "dft", "energy_above_hull_meV_per_atom": 135, "magnetic_order": "ferromagnetic", "kind_of_order_is_decided_in_this_method": false}, "notes_on_the_results": {"notes": ["Every transition is moved up by 1.21 eV, which makes the least direct gap 2.82 eV, as in HSE06. That is also its band gap.", "The transition across r²SCAN+U's least direct gap, at the zone-boundary point k = (0, 1, 0), is weak: its Kane energy 2|p|²/m is 0.17 eV, as a mean over polarisations. No transition at that point up to 3.0 eV higher has a mean Kane energy of 1 eV.", "Some polarisation reaches 1 per μm at 2.82 eV, and at 3.10 eV all of them do, a spread of 0.27 eV. The first polarisation lies nearly perpendicular to the bc plane and the last at 9° from c, 90° apart.", "Up to 10 eV, the mean ε₂, smoothed by 0.1 eV, has peaks of 5.1 at 4.1 eV, 3.9 at 6.0 eV and 3.3 at 6.8 eV.", "Sunlight (AM1.5G) offers 2.9 mA/cm² above the band gap of 2.82 eV, of which a film 500 nm thick on a mirror, with no reflection at its front, absorbs 2.7. With only the radiative loss of a perfect absorber with that gap, a film's efficiency would be 6.2%.", "The remaining notes are on the crystal's structure and ground state.", "The crystal's relaxation began in space group P312 with 9 atoms in the primitive cell, and didn't keep that symmetry.", "The magnetic order is undecided, since the lowest states are too close to rank with confidence.", "The gap depends on the order: in r²SCAN+U and on the same k-points, another state, with opposed spins and no net moment, has a gap that is 0.10 eV wider."]}, "run_times": {"this_property": ["HSE06 single point with band energies (9 atoms, 63 k-points, bands at 7 k-points, spin-polarised): 32 s on 16 vCPUs (AMD EPYC).", "r²SCAN+U single point with independent-particle optics (9 atoms, 384 k-points, 76 bands, k·p interpolation between the k-points, spin-polarised): 47 s on 16 vCPUs (AMD EPYC).", "r²SCAN+U single point with independent-particle optics (9 atoms, 384 k-points, 1 k-point for the optics, 24 empty bands, spin-polarised): 65 s on 16 vCPUs (AMD EPYC).", "Together these used 38 vCPU-minutes."]}}